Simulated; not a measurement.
{"formula": "NdBi2O4Br", "space_group": "P4/mmm", "property": "point defect", "of": {"defect": "Nd vacancy"}, "method": {"name": "DD-RSH-CAM supercell at one k-point, with the atoms held where r²SCAN left them after a search in PBEsol, and corrected for its size", "program": "VASP 6.6.1, with our DFT code for the band gap and the permittivities, and pydefect 0.10.1 for the correction"}, "notes": ["Charges from +3 to −3 were calculated, in a supercell of 64 atoms whose images lie 11.2 Å apart. There, at one mean-value k-point, away from Γ, VASP relaxed 48 defect structures with PBEsol, and then, with r²SCAN, the best at each charge that the defect held. A relaxation stops, often at its first step in the second functional, once it is predicted to gain under 4 meV more in the first or 8 meV in the second, and that gain is counted. One that runs out of steps may have up to 50 meV left. The size correction (after Kumagai and Oba) uses a static permittivity of 15 to 35 by axis.", "Each charge's spin was chosen at a k-point that splits degenerate levels, and in PBEsol unless another came close there, so a higher one may be the true one. Only the nearest neighbours are listed, so longer bonds may be left out.", "In our tests on nine oxides of Zn, Cd or main-group metals, DD-RSH-CAM's gap was always wider than the measured one, by 0.7 eV on average. So this gap may be too wide, and levels may lie nearer one edge or both than is given.", "The remaining notes are on the crystal's structure and ground state.", "Nd is calculated as trivalent, with its 4f electrons held in the core, so their moment and levels are left out. Its PAW file is pslibrary's, regenerated with an added f projector that was set by agreement with VASP.", "The gap in r²SCAN is typically 20 to 30% too narrow, by our tests.", "With spin–orbit coupling a gap in r²SCAN is usually too narrow, so it needn't be nearer the real one than the gap without.", "The ground state's values with spin–orbit coupling are our DFT code's without it, plus the changes that VASP finds in r²SCAN, since our DFT code can't add it with our PAW files that hold 4f electrons in the core."], "caution": "Some of these results are doubtful; see the notes after them.", "structure": {"cell": {"a": 3.945, "c": 9.344}, "sites": [["Nd", "1a", 0, 0, 0], ["Bi", "2h", 0.5, 0.5, 0.272], ["O", "4i", 0, 0.5, 0.1571], ["Br", "1b", 0, 0, 0.5]], "relaxed_in": "r²SCAN", "starting_structure": "a measured one from the Crystallography Open Database"}, "values": {"host_band_gap_eV": 2.67, "stable_charges": [3, 2, 1, -3], "further_charges_may_be_stable": true, "transition_levels": [{"charges": "+3/+2", "above_valence_band_eV": 0.06, "below_conduction_band_eV": 2.61}, {"charges": "+2/+1", "above_valence_band_eV": 1.22, "below_conduction_band_eV": 1.45}, {"charges": "+1/-3", "above_valence_band_eV": 1.33, "below_conduction_band_eV": 1.35}]}, "ground_state": {"method": "r²SCAN", "program": "our DFT code", "energy_above_hull_meV_per_atom": 0, "magnetic_order_without_4f_moments": "none"}, "notes_on_the_results": {"notes": ["VASP then ran DD-RSH-CAM on eight of the defect's structures and on the perfect cell, with the atoms held. Those are the states that were stable in r²SCAN or might become so, and the hybrid hasn't tested any other charge. The valence-band top is the perfect cell's highest level, moved by r²SCAN's step from its k-point to the true top, and the gap of 2.7 eV is DD-RSH-CAM's by our DFT code. These values leave out spin–orbit coupling, which narrows the ground state's gap by 0.17 eV. The 4f electrons of Nd are held in the core, so any band edge, level or trapping that they would bring is left out. DD-RSH-CAM's share of exact exchange falls from 100% at short range to 18% at long range, which is the inverse of the crystal's electronic permittivity, and is half way between at 0.4 Å.", "As the Fermi level rises through the gap, the defect's charge goes from +3 to +2, then +1, then −3. (+3/+2) lies 0.06 eV above the valence-band top and 2.61 eV below the conduction-band bottom. (+2/+1) lies 1.22 eV above the valence-band top and 1.45 eV below the conduction-band bottom. (+1/−3) lies 1.33 eV above the valence-band top and 1.35 eV below the conduction-band bottom. It takes more than one electron at once (negative U), and there the charge 0 lies 0.25 eV higher, −1 lies 0.68 eV higher and −2 lies 0.14 eV higher.", "Counting from the valence-band top, the study from r²SCAN's energies, in HSE06's gap of 2.1 eV, has (+2/−2) at 0.79 eV; (−2/−3) at 0.96 eV. That puts (+2/−2) 1.34 eV and (−2/−3) 1.18 eV below HSE06's conduction-band bottom. That study's energy at a charge of −2 isn't plain r²SCAN's, whose self-interaction tends to spread a carrier. The trapped hole's energy is taken from its orbital, as calculated in the same structure without that carrier.", "At a charge of −3, its 8 nearest O (at first 2.46 Å away) move about 0.15 Å outwards. At a charge of +1, with two unpaired electrons and 91% of the atoms' spin on two O, one O atom nearby moves 1.1 Å towards the site, and then has 1 O at 1.25 Å, while one other O atom moves 1.1 Å towards the site. At a charge of +2, with one unpaired electron and 57% of the atoms' spin on one O, one O atom nearby moves 3.0 Å, and then has 2 Bi at 2.17 to 2.20 Å and 1 Nd at 2.38 Å, while one other O atom moves 2.6 Å, and 3 atoms have between them formed 2 O–O bonds of 1.37 Å. At a charge of +3, one O atom nearby moves 3.0 Å, into the empty site, and then has 1 O at 1.55 Å, while one other O atom moves 2.8 Å, and 4 atoms have between them formed 3 O–O bonds of 1.38 to 1.55 Å.", "At a charge of +1, DD-RSH-CAM leaves a force of 3.7 eV/Å, net of any in the perfect cell, on an atom, so that state might gain up to some tenths of an eV by relaxing. With self-interaction taken out, the study in r²SCAN traps a hole 0.96 eV from the valence-band top, at a charge of −2. Methods can differ by half an eV or more on such a carrier, even on one structure.", "At a charge of −1 or above, the vacancy's holes can bond the anions around it in many ways. So further starting structures brought those anions together, or moved one towards the empty site. The most promising new structures, if any, were also relaxed in r²SCAN, and count where it finds them clearly lower. A still lower one isn't ruled out. That near the valence-band top, and at so high a charge, (+3/+2) may not lie in the gap at all, given the error of the correction for the cell's size.", "The study in r²SCAN has these doubts, which the hybrid hasn't tested. With the Fermi level at the valence-band top, Bi on Nd's site and a distant vacancy of Bi together cost 1.9 eV less, so there this vacancy may turn into such a pair.", "The remaining notes are on the crystal's structure and ground state.", "The ground state's band edges weren't searched for again with spin–orbit coupling, so its gap with that may be too wide."], "on_the_method": {"known_error": "This sort of defect wasn't checked systematically, but donors' levels deeper than 0.1 eV were 0.4 eV from measured ones on average, and anion vacancies' 0.2 eV."}}, "run_times": {"this_property": ["Our DFT code, r²SCAN DFPT permittivity and Born charges with their ground state (8 atoms, 100 k-points, 400-point k-mesh for the field's response in a reduced basis, 1,176-point k-mesh for the sum of the electric susceptibility): 2.1 min on 4 vCPUs (AMD EPYC).", "Our DFT code, RPA@r²SCAN dielectric matrix at one q-point with its ground state (8 atoms, 4 k-points, 1,305 empty bands, 150 eV screening cutoff): 17 s on 16 vCPUs (Intel Xeon).", "Our DFT code, DD-RSH-CAM single point (8 atoms, 64 k-points): 28 s on 16 vCPUs (Intel Xeon).", "Our DFT code, DD-RSH-CAM's screened stand-in single point with band energies (8 atoms, 64 k-points, bands at 1 k-point): 30 s on 16 vCPUs (Intel Xeon).", "Our DFT code, r²SCAN single point, 2 runs (8 atoms): 5 s (64 k-points) and 6 s (256 k-points) on 4 vCPUs (Intel Xeon).", "Our DFT code, HSE06 single point with band energies (8 atoms, 64 k-points, bands at 1 k-point): 20 s on 16 vCPUs (Intel Xeon).", "Our DFT code, r²SCAN single point with band energies (8 atoms, 128 k-points, bands at 4 k-points): 5 s on 4 vCPUs (AMD EPYC).", "Our DFT code, r²SCAN DFPT Γ-point phonons, permittivity and Born charges with their ground state (8 atoms, 100 k-points, 400-point k-mesh for the field's response in a reduced basis, 1,176-point k-mesh for the sum of the electric susceptibility): 61 s on 16 vCPUs (AMD EPYC).", "pydefect, finite-size charge corrections, 69 runs: 2 to 4 s each on 4 vCPUs, summing to 2.6 min.", "Its runs, timed or not, include those on the perfect crystal, and the semilocal search for the defect's structures."]}}